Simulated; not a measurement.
{"formula": "Sr2Ir3Sn5", "space_group": "Ibam", "property": "Bader charges", "method": {"name": "r²SCAN, with Bader's analysis of the density", "program": "our DFT code", "known_error": "In our tests on over 100 crystals, our DFT code's and VASP's mean charges of an element differed by 0.01 e in the median, and by about 0.3 e at most, in perchlorates, where our DFT code's match a calculation with all the electrons."}, "notes": ["Sites are numbered by element in the order of the structure's list, and are given only where an element's atoms differ by 0.05 e or more.", "A Bader charge is not an oxidation state: in a salt it's usually smaller, and in an alloy it also counts how the atoms share the space.", "Our own script averages the atoms' charges, and gives any maximum of the density on a bond between two like atoms of a non-metal or metalloid to those atoms.", "Electrons between the atoms, as in an electride, count as an atom's unless the density has a maximum there.", "The values leave out spin–orbit coupling."], "structure": {"cell": {"a": 11.03, "b": 13.102, "c": 6.393}, "sites": [["Sr", "8j", 0.2286, 0.3563, 0], ["Ir", "4a", 0, 0, 0.25], ["Ir", "8j", 0.1057, 0.6397, 0], ["Sn", "4b", 0.5, 0, 0.25], ["Sn", "8g", 0, 0.2233, 0.25], ["Sn", "8j", 0.1672, 0.0877, 0]], "relaxed_in": "r²SCAN", "starting_structure": "a calculated one from the Alexandria database"}, "values": {"mean_charges_e": {"Sr": 1.39, "Ir": -1.31, "Sn": 0.23}, "charges_of_unlike_sites_e": {"Ir1": -1.06, "Ir2": -1.43, "Sn1": 0.49, "Sn2": 0.14, "Sn3": 0.18}, "mean_basin_volumes_Å3": {"Sr": 18.7, "Ir": 26.5, "Sn": 22.8}}, "ground_state": {"method": "r²SCAN", "program": "our DFT code", "energy_above_hull_meV_per_atom": 29, "magnetic_order": "none"}, "run_times": {"this_property": ["Our DFT code, r²SCAN single point with Bader charges (20 atoms, 256 k-points): 35 s on 16 vCPUs (AMD EPYC)."]}}